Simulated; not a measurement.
{"formula": "TiV12Al3", "space_group": "Pmmm", "property": "magnetic moments under pressure", "method": {"name": "r²SCAN, from cells of slightly less and more volume with the shape and atoms relaxed, at 0 K", "program": "dft", "known_error": "In our tests of r²SCAN on three strongly magnetic metals, the net moment's fall with pressure was within 12% of the measured one in two of them, but three times too small in YFe₂, and in 29 crystals whose d ln m/d ln V was 1 or more, another meta-GGA found no magnetic order in half, and typically differed by a factor of two in the rest."}, "notes": ["The remaining notes are on the crystal's structure and ground state.", "r²SCAN can give a metal moments that are too large, or that the real one lacks, and can choose the wrong order."], "caution": "The crystal's structure or ground state is in some doubt; see the notes after the results.", "values": {"log_moment_slope_with_log_volume": 9.4, "hydrostatic_bulk_modulus_GPa": 132}, "structure": {"cell": {"a": 4.815, "b": 4.854, "c": 9.567}, "sites": [["Ti", "1a", 0, 0, 0], ["V", "2k", 0.2449, 0.5, 0], ["V", "2l", 0.246, 0.5, 0.5], ["V", "2s", 0.5, 0, 0.1301], ["V", "2s", 0.5, 0, 0.3797], ["V", "4u", 0, 0.2494, 0.2497], ["Al", "1c", 0, 0, 0.5], ["Al", "2t", 0.5, 0.5, 0.2504]], "relaxed_in": "r²SCAN", "starting_structure": "a calculated one from the Alexandria database"}, "ground_state": {"method": "r²SCAN", "program": "dft", "energy_above_hull_meV_per_atom": 96, "magnetic_order": "antiferromagnetic"}, "notes_on_the_results": {"notes": ["With 2% less and more volume (steps of 0.02 in ln V), and the shape and atoms relaxed, in the same magnetic order, the pressure changes by +2.81 and −2.48 GPa, which is a bulk modulus of 132 GPa. Each 1% of volume changes a by 0.29%, b by 0.38% and c by 0.33%.", "The integral of the spin density's size, which is 0.62 μB per atom, changes by −19.16% when squeezed and by +18.46% when stretched, so d ln m/d ln V is 9.40.", "The remaining notes are on the crystal's structure and ground state.", "In its magnetic order, a distortion strains the crystal by up to 1.0% and shifts atoms by up to 0.05 Å, which is averaged out in the structure that is given."]}, "run_times": {"this_property": ["r²SCAN relaxation in a fixed cell, 9 runs (32 atoms, 216 k-points, spin-polarised): from 6.3 min (4 steps) to 13 min (5 steps) on 16 vCPUs (Intel Xeon), summing to 77 min."]}}